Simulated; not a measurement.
{"formula": "Ni7AlAs2", "space_group": "I4/mmm", "property": "orbital make-up of the electronic states", "method": {"name": "r²SCAN, with Löwdin's projections of the states", "program": "our DFT code", "known_error": "In our tests on 61 crystals, our DFT code and VASP agreed within 0.05 eV on a centre and 1 point on a share nine times in ten, but another choice of orbitals often changes a share by 10 to 60% of itself, and typically moves a centre by 0.1 eV, or by 0.3 for an early metal's d and 0.7 for a metal's p."}, "notes": ["Our DFT code projects the states on free atoms' orbitals, made orthogonal by Löwdin's method, and our own script averages over energy, so counts and shares are approximate.", "A shell's centre is the mean energy of the middle 80% of its filled states, over all its element's atoms, and its marks are the means around their 10% and 90% points. Its count includes its share of the bonds, so a formally empty shell has one too.", "Energies are from the Fermi level, and states are counted down to −12 eV, or −17 for Al 3p, As 4s and As 4p. A shell may have gaps between its marks, so its centre is a mean and needn't be a level. Weight in a distant band can pull a mark far out, and the centre too.", "Densities of states are of both spins, and are converged to about 5%, except beside narrow peaks and in dips. Those at the Fermi level are averaged over about 0.1 eV, so beside a steep edge they take in its tail.", "The rest of the states lies in shells that aren't named, such as most elements' outer s, or in no orbital, as between the atoms. Most metals' empty p shells aren't projected on, so their neighbours' counts and shares take in part of that weight."], "structure": {"cell": {"a": 3.622, "c": 18.718}, "sites": [["Ni", "2a", 0, 0, 0], ["Ni", "4d", 0, 0.5, 0.25], ["Ni", "8g", 0, 0.5, 0.0917], ["Al", "2b", 0, 0, 0.5], ["As", "4e", 0, 0, 0.1696]], "relaxed_in": "r²SCAN", "starting_structure": "a calculated one from the Alexandria database"}, "values": {"filled_shells": {"Ni 3d": {"electrons_per_atom": 8.9, "centre_eV": -2.09, "lower_mark_eV": -3.9, "upper_mark_eV": -0.8}, "Al 3p": {"electrons_per_atom": 2.5, "centre_eV": -4.13, "lower_mark_eV": -7.1, "upper_mark_eV": -1.8}, "As 4s": {"electrons_per_atom": 1.6, "centre_eV": -12.74, "lower_mark_eV": -13.6, "upper_mark_eV": -7.7}, "As 4p": {"electrons_per_atom": 3.9, "centre_eV": -5.22, "lower_mark_eV": -7.0, "upper_mark_eV": -2.0}}, "states_at_the_fermi_level_per_eV_per_atom": 0.34, "mean_states_per_eV_per_atom_in_ranges_from_the_fermi_level": {"−1.5 to 0 eV": 1.44, "−0.3 to 0 eV": 0.4, "0 to 0.3 eV": 0.47, "0 to 1.5 eV": 0.45}, "shares_at_the_fermi_level_percent": {"Ni 3d": 68, "As 4p": 16, "Al 3p": 4, "As 4s": 1, "the rest": 10}, "states_at_the_fermi_level_per_eV_per_atom_of_its_element": {"Ni 3d": 0.33, "Al 3p": 0.14, "As 4s": 0.023, "As 4p": 0.27}}, "ground_state": {"method": "r²SCAN", "program": "our DFT code", "energy_above_hull_meV_per_atom": 24, "magnetic_order": "none"}, "notes_on_the_results": {"notes": ["Within 1.5 eV of the Fermi level the density of states, per eV and atom and averaged over about 0.1 eV, is highest (2.95) at the lower end of that range. Within 1.5 eV of the Fermi level it is lowest (0.34) at −0.05 eV."]}, "run_times": {"this_property": ["Our DFT code, r²SCAN single point with density of states (10 atoms, 10×10×10 k-mesh, 18×18×18 k-mesh for the density of states): 34 s on 16 vCPUs (AMD EPYC)."]}}